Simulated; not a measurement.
{"formula": "La2Co2Zn2C", "space_group": "C2/m", "property": "magnetic ordering temperature, exchange couplings and magnons", "method": {"name": "r²SCAN linear response, with a classical Monte Carlo", "program": "The DFT code and UppASD 6.0.2"}, "notes": ["The spins are turned slightly, with all the electrons free to relax, and the energy is mapped on E = −Σ J e·e over pairs of unit vectors, so a positive J favours parallel spins.", "The Curie–Weiss temperature is much rougher than an ordering temperature, and can have the wrong sign where couplings compete.", "A coupling's neighbours are the number of such pairs that an atom of its first site has, on average.", "The remaining notes are on the crystal's structure and ground state.", "r²SCAN puts the magnetic metals Cr, Fe and Co too low in energy beside many of their compounds, so one that has been made can seem unstable, most of all where that element is among its competing phases.", "r²SCAN can give a metal moments that are too large, or that the real one lacks, and can choose the wrong order."], "caution": "Some of these results are doubtful; see the notes after them.", "structure": {"cell": {"a": 11.238, "b": 4.163, "c": 7.34, "beta": 130.79}, "sites": [["La", "4i", 0.4509, 0, 0.1885], ["Co", "4i", 0.1878, 0, 0.2876], ["Zn", "4i", 0.1719, 0, 0.6085], ["C", "2a", 0, 0, 0]], "relaxed_in": "r²SCAN", "starting_structure": "a calculated one from the Alexandria database"}, "values": {"neel_temperature_K": null, "mean_field_temperature_K": 353, "curie_weiss_temperature_K": -322, "model_keeps_the_order": true, "magnon_bandwidth_meV": 240, "fastest_magnon_speed_km_per_s": 97, "mean_spins_with_what_they_induce_μB": {"Co": 0.57}, "chief_couplings": [{"pair": "Co–Co", "distance_Å": 3.21, "neighbours": 2, "spins": "parallel", "J_meV": 0.02}, {"pair": "Co–Co", "distance_Å": 3.52, "neighbours": 1, "spins": "opposed", "J_meV": -75.6}, {"pair": "Co–Co", "distance_Å": 4.16, "neighbours": 2, "spins": "parallel", "J_meV": 1.3}, {"pair": "Co–Co", "distance_Å": 5.45, "neighbours": 2, "spins": "opposed", "J_meV": -1.9}, {"pair": "Co–Co", "distance_Å": 5.99, "neighbours": 4, "spins": "parallel", "J_meV": 0.9}, {"pair": "Co–Co", "distance_Å": 5.99, "neighbours": 4, "spins": "opposed", "J_meV": -0.4}, {"pair": "Co–Co", "distance_Å": 6.71, "neighbours": 2, "spins": "parallel", "J_meV": 1.5}, {"pair": "Co–Co", "distance_Å": 8.4, "neighbours": 4, "spins": "opposed", "J_meV": -1.0}, {"pair": "Co–Co", "distance_Å": 8.4, "neighbours": 4, "spins": "parallel", "J_meV": -0.3}]}, "ground_state": {"method": "r²SCAN", "program": "dft", "energy_above_hull_meV_per_atom": 77, "magnetic_order": "antiferromagnetic"}, "notes_on_the_results": {"notes": ["The state that began with all its spins parallel has lost its moments, and lies 21 meV per spin above this order in r²SCAN, which is far less than parallel spins do in the model. So its spins don't follow the model, and none of these values can be relied on.", "In this calculation it is a metal.", "All of one atom's couplings add up to: Co +91.3 meV. In such a sum each counts as positive where it favours this order. The model fades them out between 12 and 24 Å, and each sum is of the faded ones, though the chief couplings are given whole. In the model, parallel spins lie 87 meV per spin above this order, with the structure held.", "This order isn't quite stable in the model, but cooling it in UppASD finds nothing that is lower by a thousandth of its energy. But the DFT code, with all the couplings that its k-mesh gives and none faded out, warned that the order is unstable. So it is doubtful that the order holds, though the model keeps it.", "In a classical Monte Carlo (UppASD) it orders at 83 K, against 353 K in mean field. Its couplings of over a twentieth of the strongest join the spins only into small groups. The Monte Carlo's figure then rests on what little holds the order together, and on the shape of the sample that was simulated, so it isn't given as a value. Whether and where the real crystal orders would also depend on quantum fluctuations and on the anisotropy, which is left out.", "The magnons are from linear spin-wave theory without anisotropy. The long waves' speed in the slowest direction couldn't be settled. The higher magnons would be broadened by the electrons' spin flips. The model holds these small moments at a fixed size, so its magnons may be far off.", "The response is on a k-mesh of 432 points, with a smearing of 0.1 eV.", "A metal's distant couplings converge slowly. In our test on 142 metals of up to 16 atoms, by the force theorem, a k-mesh 1.5 times as fine, with the couplings faded out by 36 Å, changed the mean-field temperature by a median 1%. It changed those stiffnesses and magnon speeds that we would give as values by a median 3%, and one in ten by over 14%, and it reversed the order's stability against small turns in 9 of the metals."]}, "run_times": {"this_property": ["r²SCAN single point (14 atoms, 80 k-points, spin-polarised, light settings): 5 s on 16 vCPUs (AMD EPYC).", "r²SCAN single point with exchange couplings (14 atoms, 432 k-points, spin-polarised): 8.7 min on 16 vCPUs (Intel Xeon).", "UppASD, classical Heisenberg Monte Carlo temperature scan with the model's ground state and spin waves (4 spins and 1,822 couplings per cell, supercells of some thousands of spins): 7.7 min on 2 vCPUs (Intel Xeon).", "Together these used 2.6 vCPU-hours."]}}